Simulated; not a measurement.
{"formula": "Y2RhIr", "space_group": "P4/mmm", "property": "relaxed structure and formation energy", "method": {"name": "r²SCAN", "program": "our DFT code", "known_error": "On alloys and other crystals with few anions or none in our tests, it missed measured formation enthalpies by 0.05 eV per atom and volumes by 1.5% on average. Its competing phases and elements may have used any of our builds. Put on one zero, their energies agreed within 0.13 meV per atom in nine of ten, but about one magnetic run in fifty ended in another state."}, "notes": ["A learned potential took the relaxation's first steps, and DFT finished it. No distortion of lower symmetry was looked for, except any that an order of spins or orbitals brings, so the crystal may be unstable against one.", "The values with spin–orbit coupling rest on a further run, with no atom moved. All the others leave it out. In our tests on six compounds, our DFT code and VASP differed by 0.01 eV per atom on average in the coupling's effect on the formation energy.", "The hull is built from a list of measured and predicted phases of these elements, in the same method. Most of those were relaxed by a learned potential and then loosely by DFT, which in a few left the potential's cell as it was.", "In our tests the cohesive energies of 22 transition metals missed by 0.4 eV per atom on average, and a compound carries its elements' errors in proportion.", "The states at the Fermi level are averaged over about 0.1 eV.", "The formation energy is relative to hcp Y (ferromagnetic in r²SCAN, unlike the real metal; the moments lower that metal by about 40 meV per Y atom), fcc Rh and fcc Ir."], "values": {"formation_energy_eV_per_atom": -0.879, "energy_above_hull_meV_per_atom": 12, "cohesive_energy_eV_per_atom": 6.08, "band_gap_eV": 0.0, "states_at_fermi_level_per_eV_per_atom": 0.44, "unenhanced_sommerfeld_coefficient_mJ_per_K2_per_mol_of_atoms": 1.03, "density_g_per_cm3": 9.86, "volume_Å3_per_atom": 19.92, "magnetic_order": "none", "formation_energy_with_spin_orbit_eV_per_atom": -0.865, "band_gap_with_spin_orbit_eV": 0.0, "states_at_fermi_level_with_spin_orbit_per_eV_per_atom": 0.43, "dimensions_of_bonding": 3, "is_polar": false, "nearest_neighbours_Å": {"Y–Ir": 2.96, "Y–Rh": 2.96}, "neighbours": {"Y": "4 Rh at 2.96 Å, 4 Ir at 2.96 Å and 6 Y (2 at 3.39 and 4 at 3.43 Å)", "Rh": "8 Y at 2.96 Å, 2 Rh at 3.39 Å and 4 Ir at 3.43 Å", "Ir": "8 Y at 2.96 Å, 2 Ir at 3.39 Å and 4 Rh at 3.43 Å"}, "lowest_mixture_of_other_formulas": [{"formula": "Y3Rh2Ir", "space_group": "P-3m1", "share_of_atoms": 0.6, "formation_energy_eV_per_atom": -0.886, "structure_is_from": "Alexandria"}, {"formula": "Y4RhIr3", "space_group": "P4/mmm", "share_of_atoms": 0.4, "formation_energy_eV_per_atom": -0.875, "structure_is_from": "Alexandria"}], "energy_above_that_mixture_meV_per_atom": 2}, "structure": {"cell": {"a": 4.845, "c": 3.395}, "sites": [["Y", "2e", 0, 0.5, 0.5], ["Rh", "1a", 0, 0, 0], ["Ir", "1c", 0.5, 0.5, 0]], "relaxed_in": "r²SCAN", "before_relaxation": {"source": "a calculated one from the Open Quantum Materials Database", "space_group": "P4/mmm", "cell": {"a": 4.835, "c": 3.461}, "sites": [["Y", "2e", 0, 0.5, 0.5], ["Rh", "1a", 0, 0, 0], ["Ir", "1c", 0.5, 0.5, 0]]}}, "notes_on_the_results": {"notes": ["The crystal lies 12 meV per atom above another structure of this formula, one from the Materials Project in space group Fm-3m. That structure has a formation energy of −0.891 eV per atom and 19.9 Å³ per atom, and is listed with 4 atoms in its primitive cell. On its own mesh of k-points, that structure's gap is zero in r²SCAN.", "No lower state came from starting with parallel or opposed spins. The first, coarse run had moments, which died in the relaxation."]}, "run_times": {"relaxation_and_ground_state": ["The learned potential PET-MAD, first guess at the structure, which DFT may not use (4 atoms): 9 s on 4 vCPUs (Intel Xeon).", "Our DFT code, r²SCAN single point, 10 runs: from 4 s (4 atoms, 384 k-points, light settings) to 24 s (8 atoms, 192 k-points, spin-polarised, light settings) on 4 vCPUs (AMD EPYC), summing to 2.2 min.", "Our DFT code, r²SCAN relaxation, 2 runs (4 atoms, 448 k-points, spin-polarised, 6 steps): 23 to 29 s each on 4 vCPUs (AMD EPYC).", "Our DFT code, r²SCAN relaxation (4 atoms, 2,548 k-points, 6 steps): 12 s on 16 vCPUs (AMD EPYC).", "Our DFT code, r²SCAN single point with band energies (4 atoms, 512 k-points, bands at 250 k-points): 15 s on 4 vCPUs (AMD EPYC).", "Our DFT code, r²SCAN single point with density of states (4 atoms, 1,728 k-points): 23 s on 4 vCPUs (AMD EPYC).", "Our DFT code, r²SCAN+SOC single point with density of states (4 atoms, 1,728 k-points): 15 s on 16 vCPUs (AMD EPYC).", "Together these used 23 vCPU-minutes."]}}